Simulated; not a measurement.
{"formula": "Sc4GeCSb", "space_group": "Cmcm", "property": "Mössbauer parameters", "of": {"nucleus": "121Sb"}, "method": {"name": "r²SCAN", "program": "dft", "known_error": "In our tests its isomer shifts missed 16 measured ones by 0.5 mm/s on average, and its quadrupole couplings missed 83 measured ones of various elements, three of them Sb's, by 10% in the median."}, "notes": ["The parameters are for atoms at rest. Velocities are for the γ ray of 37.13 keV. The coupling is eQVzz, for the ground level's tabulated quadrupole moment Q of −543 mb (Stone, IAEA, INDC(NDS)-0833, 2021).", "The isomer shift is against InSb, from the density at the nucleus by a straight line that is fitted to the measured shifts of 16 sites. In our tests that line put InSb itself at +0.47 mm/s, and not at zero. How well it ranks similar crystals hasn't been tested.", "Spin–orbit coupling is left out, which can move the gradients at and beside Sb. In our tests it moved some heavy elements' by next to nothing, and Bi's in Bi₂Se₃ by over half."], "structure": {"cell": {"a": 6.213, "b": 14.466, "c": 6.222}, "sites": [["Sc", "4c", 0, 0.0873, 0.25], ["Sc", "4c", 0, 0.4038, 0.25], ["Sc", "8d", 0.25, 0.25, 0], ["Ge", "4c", 0, 0.8886, 0.25], ["C", "4c", 0, 0.2468, 0.25], ["Sb", "4c", 0, 0.604, 0.25]], "relaxed_in": "r²SCAN", "starting_structure": "a calculated one from the Alexandria database"}, "values": {"sites": {"Sb": {"isomer_shift_mm_per_s": 1.78, "quadrupole_coupling_mm_per_s": 3.23, "Vzz_1e21_V_per_m2": -7.36, "asymmetry": 0.16, "Vzz_axis": "along b (towards a neighbouring Sc)"}}}, "ground_state": {"method": "r²SCAN", "program": "dft", "energy_above_hull_meV_per_atom": 9, "magnetic_order": "none"}, "notes_on_the_results": {"notes": ["By Löwdin's projections, Sb's valence shell holds 1.57 s and 4.10 p electrons, of which the p orbital along the axis of Vzz holds 1.39 electrons, and the two across it 1.35 each on average. These counts move charge from anions to cations, so they compare only between sites with like neighbours, and to about 0.03 electron. In our tests an imbalance of under 0.2 electron followed the gradient poorly. In a few test crystals an s electron was worth about −19 mm/s of shift, and a p electron +1."]}, "run_times": {"this_property": ["r²SCAN single point with electric field gradients, 2 runs (14 atoms): 15 s (320 k-points) and 21 s (720 k-points) on 16 vCPUs (AMD EPYC).", "r²SCAN single point (14 atoms, 320 k-points): 17 s on 16 vCPUs (AMD EPYC).", "Together these used 14 vCPU-minutes."]}}